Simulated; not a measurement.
{"series": "Responses to fields and strains: GaN with n Gd on cation sites, in a cell of 48 formula units, as a film at 0% strain", "what_changes": "the number n", "about": "These values are gathered from the members' own records, and the series may have further members that aren't given here. A pair of members is compared in the methods that have both. The methods disagree on it if two put it in opposite orders, each by more than any stated margin, and it's otherwise too close to tell if one is within that margin. Signs are counted likewise. A percentage is null where the mean size is within the margin. Agreement between methods doesn't show that they're right.", "quantities": [{"quantity": "the wurtzite phase's static permittivity along c", "methods_and_checks": ["DFT, for one domain at 0 K, from structures that the learned potential PET-MAD proposed. Each functional has its own relaxations. Against measurements, the static permittivity of stress-free cells in r²SCAN+rVV10 had errors of +0 to +1% (2 values) in GaN."], "members": [{"member": "n = 0 (Ga48N48)", "r²SCAN+rVV10": 10.54, "r²SCAN": 10.63, "PBEsol": 11.19, "LDA": 10.7}, {"member": "n = 4 (Ga44Gd4N48)", "r²SCAN+rVV10": 11.61, "r²SCAN": 11.71, "PBEsol": 12.31, "LDA": 11.83}, {"member": "n = 8 (Ga40Gd8N48)", "r²SCAN+rVV10": 12.64, "r²SCAN": 12.74, "PBEsol": 13.36, "LDA": 12.9}, {"member": "n = 16 (Ga32Gd16N48)", "r²SCAN+rVV10": 15.0, "r²SCAN": 15.15, "PBEsol": 15.79, "LDA": 15.3}], "agreement": {"margin": 0.05, "all methods": {"on_each_member's_sign": {"agree": 4, "disagree": 0}, "on_each_pair's_order": {"agree": 6, "disagree": 0}}, "r²SCAN against r²SCAN+rVV10": {"on_each_member's_sign": {"agree": 4, "disagree": 0}, "on_each_pair's_order": {"agree": 6, "disagree": 0}, "mean_difference": 0.11, "mean_absolute_difference_as_percent_of_the_mean_size": 0.9, "mean_absolute_difference_in_changes_between_members_as_percent_of_their_mean_size": 1.2}, "PBEsol against r²SCAN+rVV10": {"on_each_member's_sign": {"agree": 4, "disagree": 0}, "on_each_pair's_order": {"agree": 6, "disagree": 0}, "mean_difference": 0.715, "mean_absolute_difference_as_percent_of_the_mean_size": 5.7, "mean_absolute_difference_in_changes_between_members_as_percent_of_their_mean_size": 3.1}, "LDA against r²SCAN+rVV10": {"on_each_member's_sign": {"agree": 4, "disagree": 0}, "on_each_pair's_order": {"agree": 6, "disagree": 0}, "mean_difference": 0.235, "mean_absolute_difference_as_percent_of_the_mean_size": 1.9, "mean_absolute_difference_in_changes_between_members_as_percent_of_their_mean_size": 3.2}}}, {"quantity": "the wurtzite phase's e33, in C/m²", "methods_and_checks": ["DFT, for one domain at 0 K, from structures that the learned potential PET-MAD proposed. Each functional has its own relaxations. This quantity wasn't checked against measurements in GaN."], "members": [{"member": "n = 0 (Ga48N48)", "r²SCAN+rVV10": 0.79, "r²SCAN": 0.73, "PBEsol": 0.75, "LDA": 0.81}, {"member": "n = 4 (Ga44Gd4N48)", "r²SCAN+rVV10": 1.04, "r²SCAN": 0.98, "PBEsol": 1.02, "LDA": 1.09}, {"member": "n = 8 (Ga40Gd8N48)", "r²SCAN+rVV10": 1.2, "r²SCAN": 1.14, "PBEsol": 1.2, "LDA": 1.27}, {"member": "n = 16 (Ga32Gd16N48)", "r²SCAN+rVV10": 1.59, "r²SCAN": 1.52, "PBEsol": 1.62, "LDA": 1.69}], "agreement": {"margin": 0.015, "all methods": {"on_each_member's_sign": {"agree": 4, "disagree": 0}, "on_each_pair's_order": {"agree": 6, "disagree": 0}}, "r²SCAN against r²SCAN+rVV10": {"on_each_member's_sign": {"agree": 4, "disagree": 0}, "on_each_pair's_order": {"agree": 6, "disagree": 0}, "mean_difference": -0.0625, "mean_absolute_difference_as_percent_of_the_mean_size": 5.4, "mean_absolute_difference_in_changes_between_members_as_percent_of_their_mean_size": 1.2}, "PBEsol against r²SCAN+rVV10": {"on_each_member's_sign": {"agree": 4, "disagree": 0}, "on_each_pair's_order": {"agree": 6, "disagree": 0}, "mean_difference": -0.0075, "mean_absolute_difference_as_percent_of_the_mean_size": 1.9, "mean_absolute_difference_in_changes_between_members_as_percent_of_their_mean_size": 9.0}, "LDA against r²SCAN+rVV10": {"on_each_member's_sign": {"agree": 4, "disagree": 0}, "on_each_pair's_order": {"agree": 6, "disagree": 0}, "mean_difference": 0.06, "mean_absolute_difference_as_percent_of_the_mean_size": 5.2, "mean_absolute_difference_in_changes_between_members_as_percent_of_their_mean_size": 10.2}}}, {"quantity": "the wurtzite phase's d33 with its plane clamped, in pm/V", "methods_and_checks": ["DFT, for one domain at 0 K, from structures that the learned potential PET-MAD proposed. Each functional has its own relaxations. This quantity wasn't checked against measurements in GaN."], "members": [{"member": "n = 0 (Ga48N48)", "r²SCAN+rVV10": 1.96, "r²SCAN": 1.82, "PBEsol": 1.96, "LDA": 1.98}, {"member": "n = 4 (Ga44Gd4N48)", "r²SCAN+rVV10": 3.11, "r²SCAN": 2.94, "PBEsol": 3.24, "LDA": 3.24}, {"member": "n = 8 (Ga40Gd8N48)", "r²SCAN+rVV10": 4.17, "r²SCAN": 3.97, "PBEsol": 4.43, "LDA": 4.41}, {"member": "n = 16 (Ga32Gd16N48)", "r²SCAN+rVV10": 7.08, "r²SCAN": 6.83, "PBEsol": 7.72, "LDA": 7.56}], "agreement": {"margin": 0.05, "all methods": {"on_each_member's_sign": {"agree": 4, "disagree": 0}, "on_each_pair's_order": {"agree": 6, "disagree": 0}}, "r²SCAN against r²SCAN+rVV10": {"on_each_member's_sign": {"agree": 4, "disagree": 0}, "on_each_pair's_order": {"agree": 6, "disagree": 0}, "mean_difference": -0.19, "mean_absolute_difference_as_percent_of_the_mean_size": 4.7, "mean_absolute_difference_in_changes_between_members_as_percent_of_their_mean_size": 2.2}, "PBEsol against r²SCAN+rVV10": {"on_each_member's_sign": {"agree": 4, "disagree": 0}, "on_each_pair's_order": {"agree": 6, "disagree": 0}, "mean_difference": 0.257, "mean_absolute_difference_as_percent_of_the_mean_size": 6.3, "mean_absolute_difference_in_changes_between_members_as_percent_of_their_mean_size": 12.5}, "LDA against r²SCAN+rVV10": {"on_each_member's_sign": {"agree": 4, "disagree": 0}, "on_each_pair's_order": {"agree": 6, "disagree": 0}, "mean_difference": 0.218, "mean_absolute_difference_as_percent_of_the_mean_size": 5.3, "mean_absolute_difference_in_changes_between_members_as_percent_of_their_mean_size": 9.1}}}, {"quantity": "the wurtzite phase's thickness coupling kt², in %", "methods_and_checks": ["DFT, for one domain at 0 K, from structures that the learned potential PET-MAD proposed. Each functional has its own relaxations. This quantity wasn't checked against measurements in GaN."], "members": [{"member": "n = 0 (Ga48N48)", "r²SCAN+rVV10": 1.6, "r²SCAN": 1.4, "PBEsol": 1.5, "LDA": 1.7}, {"member": "n = 4 (Ga44Gd4N48)", "r²SCAN+rVV10": 3.1, "r²SCAN": 2.7, "PBEsol": 3.0, "LDA": 3.3}, {"member": "n = 8 (Ga40Gd8N48)", "r²SCAN+rVV10": 4.3, "r²SCAN": 3.8, "PBEsol": 4.3, "LDA": 4.7}, {"member": "n = 16 (Ga32Gd16N48)", "r²SCAN+rVV10": 7.8, "r²SCAN": 7.2, "PBEsol": 8.2, "LDA": 8.6}], "agreement": {"margin": 0.15, "all methods": {"on_each_member's_sign": {"agree": 4, "disagree": 0}, "on_each_pair's_order": {"agree": 6, "disagree": 0}}, "r²SCAN against r²SCAN+rVV10": {"on_each_member's_sign": {"agree": 4, "disagree": 0}, "on_each_pair's_order": {"agree": 6, "disagree": 0}, "mean_difference": -0.425, "mean_absolute_difference_as_percent_of_the_mean_size": 10.1, "mean_absolute_difference_in_changes_between_members_as_percent_of_their_mean_size": 6.6}, "PBEsol against r²SCAN+rVV10": {"on_each_member's_sign": {"agree": 4, "disagree": 0}, "on_each_pair's_order": {"agree": 6, "disagree": 0}, "mean_difference": 0.05, "mean_absolute_difference_as_percent_of_the_mean_size": 3.6, "mean_absolute_difference_in_changes_between_members_as_percent_of_their_mean_size": 8.1}, "LDA against r²SCAN+rVV10": {"on_each_member's_sign": {"agree": 4, "disagree": 0}, "on_each_pair's_order": {"agree": 6, "disagree": 0}, "mean_difference": 0.375, "mean_absolute_difference_as_percent_of_the_mean_size": 8.9, "mean_absolute_difference_in_changes_between_members_as_percent_of_their_mean_size": 11.6}}}, {"quantity": "the wurtzite phase's C33, in GPa", "methods_and_checks": ["DFT, for one domain at 0 K, from structures that the learned potential PET-MAD proposed. Each functional has its own relaxations. Against measurements, the stiffness of stress-free cells in r²SCAN+rVV10 had errors of −2 to +5% (5 values) in GaN."], "members": [{"member": "n = 0 (Ga48N48)", "r²SCAN+rVV10": 404.0, "r²SCAN": 399.0, "PBEsol": 382.0, "LDA": 409.0}, {"member": "n = 4 (Ga44Gd4N48)", "r²SCAN+rVV10": 336.0, "r²SCAN": 332.0, "PBEsol": 316.0, "LDA": 338.0}, {"member": "n = 8 (Ga40Gd8N48)", "r²SCAN+rVV10": 289.0, "r²SCAN": 286.0, "PBEsol": 271.0, "LDA": 289.0}, {"member": "n = 16 (Ga32Gd16N48)", "r²SCAN+rVV10": 224.0, "r²SCAN": 222.0, "PBEsol": 210.0, "LDA": 224.0}], "agreement": {"margin": 1.5, "all methods": {"on_each_member's_sign": {"agree": 4, "disagree": 0}, "on_each_pair's_order": {"agree": 6, "disagree": 0}}, "r²SCAN against r²SCAN+rVV10": {"on_each_member's_sign": {"agree": 4, "disagree": 0}, "on_each_pair's_order": {"agree": 6, "disagree": 0}, "mean_difference": -3.5, "mean_absolute_difference_as_percent_of_the_mean_size": 1.1, "mean_absolute_difference_in_changes_between_members_as_percent_of_their_mean_size": 1.7}, "PBEsol against r²SCAN+rVV10": {"on_each_member's_sign": {"agree": 4, "disagree": 0}, "on_each_pair's_order": {"agree": 6, "disagree": 0}, "mean_difference": -18.5, "mean_absolute_difference_as_percent_of_the_mean_size": 5.9, "mean_absolute_difference_in_changes_between_members_as_percent_of_their_mean_size": 4.4}, "LDA against r²SCAN+rVV10": {"on_each_member's_sign": {"agree": 4, "disagree": 0}, "on_each_pair's_order": {"agree": 6, "disagree": 0}, "mean_difference": 1.75, "mean_absolute_difference_as_percent_of_the_mean_size": 0.6, "mean_absolute_difference_in_changes_between_members_as_percent_of_their_mean_size": 2.9}}}]}